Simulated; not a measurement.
{"material": "amorphous Ga₄₆In₃₅Sn₁₉ oxide", "nominal_atomic_percent": {"Ga": 17.73, "In": 13.49, "O": 61.46, "Sn": 7.32}, "how_its_cells_were_made": "The learned potential PET-MAD-S 1.6 cooled 6 melts of about 98 atoms (starting temperature 2900 to 3900 K) at 65 to 86 K/ps, with its pressure corrected to DFT's, to 45% of their starting temperature, and then to 300 K in a few ps. VASP, in r²SCAN+rVV10 without spin, then relaxed each glass's atoms and volume at 0 K. Springs kept the hot anions from pairing. So fast a quench leaves more disorder than a real glass has, and the composition may really crystallise or unmix.", "cell": "Number 2 of 6. One cell's values scatter about the glass's.", "atoms_in_the_cell": {"Ga": 17, "In": 13, "O": 61, "Sn": 8}, "structure": {"method": "A learned potential's quench, last relaxed in r²SCAN+rVV10 by our DFT code.", "cubic_cell_side_angstrom": 10.647, "positions_angstrom": {"Ga": [[6.65, 5.0, 3.5], [0.26, 0.97, 7.04], [5.47, 2.29, 8.51], [9.63, 0.36, 3.35], [4.08, 0.46, 1.36], [10.6, 6.61, 10.54], [2.03, 10.25, 9.53], [2.96, 8.93, 6.52], [1.86, 5.15, 7.26], [6.93, 9.64, 3.06], [7.93, 1.03, 8.35], [3.79, 4.37, 4.49], [7.92, 4.53, 0.41], [2.6, 5.72, 1.72], [8.85, 7.44, 3.12], [5.35, 1.97, 3.66], [8.13, 6.6, 8.41]], "In": [[2.36, 3.07, 9.66], [5.23, 5.39, 8.74], [2.87, 7.02, 9.55], [7.59, 1.57, 0.66], [9.03, 9.32, 0.04], [1.1, 8.75, 1.82], [5.44, 7.07, 5.92], [8.84, 9.49, 5.96], [5.4, 9.61, 9.19], [8.01, 2.5, 5.53], [4.67, 3.6, 1.02], [0.25, 7.97, 7.73], [4.12, 8.38, 3.19]], "O": [[10.26, 6.75, 4.15], [2.21, 7.21, 3.0], [0.65, 9.76, 10.64], [3.63, 1.48, 3.04], [4.89, 7.33, 9.66], [5.21, 5.55, 4.55], [6.93, 2.33, 7.31], [8.84, 7.49, 6.74], [8.65, 3.22, 1.76], [3.66, 4.4, 2.66], [5.78, 1.91, 1.74], [6.55, 6.21, 7.39], [6.66, 3.26, 4.06], [3.77, 3.08, 8.01], [8.32, 0.07, 2.03], [1.0, 6.3, 8.9], [0.42, 2.72, 10.42], [4.23, 2.72, 5.22], [0.5, 6.15, 6.46], [5.6, 3.69, 9.77], [8.82, 0.52, 9.89], [3.17, 4.91, 10.62], [1.65, 7.1, 0.59], [4.41, 6.99, 1.68], [9.45, 7.67, 9.37], [1.1, 3.67, 8.01], [3.42, 1.98, 0.38], [3.42, 10.49, 5.45], [7.21, 7.85, 2.25], [0.37, 1.67, 2.78], [9.75, 5.01, 0.02], [6.96, 8.83, 10.33], [10.2, 9.98, 7.45], [9.24, 0.83, 5.11], [3.7, 10.06, 10.35], [6.51, 5.06, 1.62], [7.83, 6.18, 4.26], [4.72, 0.76, 7.48], [3.5, 7.65, 5.21], [8.12, 3.13, 9.82], [6.26, 0.93, 9.57], [9.52, 2.02, 7.65], [5.34, 9.84, 2.11], [3.47, 5.97, 7.71], [7.23, 6.02, 10.02], [5.88, 8.75, 4.64], [6.4, 0.65, 4.46], [1.83, 0.97, 8.22], [1.23, 8.57, 5.88], [8.56, 9.12, 3.98], [0.47, 9.89, 3.56], [9.43, 3.88, 5.12], [2.27, 8.78, 8.33], [0.98, 4.86, 2.18], [9.81, 7.81, 1.45], [9.03, 5.07, 7.79], [7.28, 10.21, 7.18], [2.32, 4.99, 5.33], [1.41, 1.51, 5.61], [4.83, 8.81, 7.22], [2.77, 9.9, 2.37]], "Sn": [[3.15, 1.72, 6.64], [6.13, 7.23, 0.69], [9.28, 5.71, 5.7], [10.62, 3.32, 1.65], [5.59, 10.31, 6.0], [1.52, 6.85, 4.81], [9.88, 3.62, 8.92], [1.97, 0.62, 3.76]]}}, "density": {"method": "The volume that VASP's r²SCAN+rVV10 gave after the learned potential's quench.", "known_error": "It was 4% from the measured density (root mean square) in 45 oxide glasses and dense films.", "g_per_cm3": 6.33}, "thermal_conductivity": {"method": "Calculated by the harmonic theory of Allen and Feldman, in r²SCAN+rVV10 without spin, by our plane-wave PAW DFT code. That relaxed the cell's atoms again at its volume, to 0.003 eV/Å, and found its force constants by perturbation theory, at 500 eV and Γ. They were interpolated to 4×4×4 wavevectors, with the long-ranged forces of the Born charges. A mode's diffusivity sums its couplings to the others by the heat flux, and we gave that sum's delta function a Gaussian's standard deviation of 1.1 meV, which is four spacings of the lower half of the modes. The modes have Bose–Einstein statistics, and the structure is frozen at every temperature. Anharmonicity, the long free paths of sound waves, any electrons' heat and a film's interfaces are left out.", "known_error": "It usually reads low, and it failed its check on films. For about 55 bulk oxide glasses at room temperature, it gave a median 0.8 of the measured value, and 0.65 to 1.1 for eight in ten. About a quarter of those were measured as diffusivities, which we multiplied by our own heat capacities. For 19 oxide and nitride films the median was 0.8 too, but that range was 0.5 to 1.6, and it predicted the changes between one laboratory's films no better than assuming none. In–Zn and In–Ga–Zn oxides read 0.45 to 0.75, and no oxide of Hf or Zr could be checked. Other temperatures are nearly unchecked, and the cold values can be much lower still, as Si₃N₄'s was at 100 K.", "cautions": ["Some of these results are doubtful; see the notes after them."], "at_300_k_w_per_m_k": 0.819, "along_x_y_and_z_at_300_k_w_per_m_k": [0.905, 0.735, 0.817], "by_temperature_w_per_m_k": {"100 K": 0.428, "150 K": 0.579, "200 K": 0.689, "250 K": 0.765, "300 K": 0.819, "400 K": 0.885, "500 K": 0.921, "600 K": 0.942}, "notes_on_the_results": {"cautions": ["In this cell, the Bragg reflections are near or over our limit for a glass, so there may be some crystalline order."]}}, "dielectric_response": {"method": "Perturbation theory in r²SCAN+rVV10 by our DFT code, on a shifted 2×2×2 mesh, with the ions' part from the harmonic modes at Γ. One soft mode can dominate that part in a cell.", "known_error": "These weren't themselves checked against measurements. In 356 oxide cells both constants were a median 2% above those of a method in VASP, whose static constant erred by about 25% against measured oxides. That one was 1.6 to 1.8 times too high for five of nine films with much La or Zr, and only 0.4 to 0.6 of the four highest measured constants, those of Nb₂O₅, SrTa₂O₆, LaLuO₃ and a bismuth borate.", "electronic_dielectric_constant": 4.15, "static_dielectric_constant": 15.3, "mean_born_charges_e": {"Ga": 3.1, "In": 3.29, "O": -2.09, "Sn": 3.99}}, "run_times": ["r²SCAN+rVV10 relaxation, perturbation theory with a field and Allen–Feldman sums in our DFT code (99 atoms): 728 s on 16 vCPUs (AMD EPYC)."]}